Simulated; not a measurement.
{"formula": "KHgCrCl6", "space_group": "P-31c", "property": "magnetic ground state among collinear orders", "method": {"name": "r²SCAN+U+rVV10 (U = 1 eV on Cr)", "program": "dft", "known_error": "On oxides and halides with a U in our tests, it told rightly whether a magnet has a net moment or is an antiferromagnet in 158 of 184, missed measured ordered moments by 0.3 μB on average, and gave an order to 10 of 11 that really have none. Its competing phases and elements may have used any of our builds. Put on one zero, their energies agreed within 0.13 meV per atom in nine of ten, but about one magnetic run in fifty ended in another state."}, "notes": ["The moments are spins alone, and a site's is that within a sphere whose radius is about 0.4 of its atom's shortest bond.", "The values with spin–orbit coupling rest on a further run, with no atom moved and the spins started along c. All the others leave it out.", "In our tests on five chlorides and bromides, the gap in r²SCAN with a U was up to 1.5 eV too narrow.", "The nearest spins form triangles, whose three spins can't all be opposed. So a non-collinear order, which this search leaves out, may be lower."], "caution": "Some of these results are doubtful; see the notes after them.", "structure": {"cell": {"a": 6.596, "c": 13.007}, "sites": [["K", "2b", 0, 0, 0], ["Hg", "2c", "1/3", "2/3", 0.25], ["Cr", "2d", "2/3", "1/3", 0.25], ["Cl", "12i", 0.0358, 0.3861, 0.6431]], "relaxed_in": "r²SCAN+U+rVV10 (U = 1 eV on Cr)", "starting_structure": "a calculated one from the Alexandria database"}, "values": {"magnetic_order": "antiferromagnetic", "kind_of_order_is_decided_in_this_method": true, "net_moment_μB_per_formula_unit": 0.0, "site_moments_μB": {"Cr": [2.74, -2.74]}, "with_spin_orbit": {"sizes_of_spin_moments_μB": {"Cr": 2.74}}, "without_it_on_the_same_k_points": {"sizes_of_spin_moments_μB": {"Cr": 2.74}}, "list_of_orders": [{"order": "the ground state's order (spins opposed in 2/3 of the Cr–Cr pairs at 6.60 Å and 1/3 at 7.54 Å)", "energy_meV_per_magnetic_atom": -1.9}, {"order": "spins opposed in 2/3 of the Cr–Cr pairs at 6.60 Å and half at 7.54 Å", "energy_meV_per_magnetic_atom": -1.9}, {"order": "spins opposed in 2/3 of the Cr–Cr pairs at 6.60 Å and 2/3 at 7.54 Å", "energy_meV_per_magnetic_atom": -1.9}, {"order": "parallel spins", "energy_meV_per_magnetic_atom": 0}]}, "ground_state": {"method": "r²SCAN+U+rVV10", "program": "dft", "energy_above_hull_meV_per_atom": 35}, "notes_on_the_results": {"notes": ["By their coarse meshes of k-points, the list's energies can be several meV off.", "Spins are opposed in 2/3 of the Cr–Cr pairs at 6.60 Å and in 1/3 at 7.54 Å. The spins form (100) layers 1.9 to 3.8 Å apart, two up and two down. With its spins parallel, the net moment is 3.00 μB per formula unit, which counts the spin outside the spheres too.", "This is the lowest state found from seven collinear starts. The list's distances and energies, per Cr, are from rougher runs with fewer k-points, on the structure relaxed from parallel spins. With the full k-points, and relaxed only where that promised a gain, this state lies 1.9 meV per Cr below parallel spins. Relaxing this order promised next to no gain, so its structure is the one to which the parallel start relaxed. The list leaves out further states, from +0.1 up."]}}